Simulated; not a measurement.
{"formula": "KAlGe2O6", "space_group": "C2/c", "property": "band gap", "method": {"name": "HSE06, without phonons or spin–orbit coupling, but for the values that name the coupling", "program": "dft", "known_error": "In our tests on crystals other than halides to which it gave 4 to 6 eV, HSE06 missed 14 measured band gaps by 0.4 eV on average, nearly always too narrow, and 28 edges of absorption by as much, either way."}, "notes": ["HSE06's band edges were sought on its k-mesh, at points where the ground state's bands lie at or near their edges, and where its own levels pointed to a narrower gap. So a place that symmetry doesn't fix is usually taken from those bands, and is only rough.", "Coordinates of k are in the reciprocal axes of the conventional cell."], "structure": {"cell": {"a": 9.996, "b": 11.12, "c": 5.666, "beta": 111.55}, "sites": [["K", "4e", 0, 0.1028, 0.25], ["Al", "4e", 0, 0.7788, 0.25], ["Ge", "8f", 0.1878, 0.4179, 0.1597], ["O", "8f", 0.0757, 0.2981, 0.0341], ["O", "8f", 0.1305, 0.1187, 0.7338], ["O", "8f", 0.1603, 0.4652, 0.4363]], "relaxed_in": "r²SCAN", "starting_structure": "a calculated one from the Alexandria database"}, "values": {"band_gap_eV": 5.31, "gap_type": "indirect", "valence_top_at": "near k = (0.29, 0, 0.4)", "conduction_bottom_at": "Γ", "least_direct_gap_eV": 5.36, "least_direct_gap_at": "Γ", "band_gap_with_spin_orbit_eV": 5.3}, "ground_state": {"method": "r²SCAN", "program": "dft", "energy_above_hull_meV_per_atom": 81, "band_gap_eV": 4.11, "magnetic_order": "none"}, "notes_on_the_results": {"notes": ["The gap with spin–orbit coupling is HSE06's, less the 0.01 eV that the coupling takes from the gap in r²SCAN on this structure."]}, "run_times": {"this_property": ["HSE06 single point with band energies (20 atoms, 24 k-points, bands at 5 k-points): 32 s on 16 vCPUs (Intel Xeon).", "r²SCAN+SOC single point with band energies (20 atoms, 36 k-points, with a search for the band edges over many further k-points): 11 s on 16 vCPUs (Intel Xeon).", "Together these used 11 vCPU-minutes.", "Of these, the runs added for a study of the band edges with spin–orbit coupling (methods run: r²SCAN+SOC) used 2.9 vCPU-minutes.", "A calculation may also rest on runs that weren't added for it."]}}